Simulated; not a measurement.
{"formula": "PdCr2S4", "space_group": "Fd-3m", "property": "magnetic ground state among collinear orders", "method": {"name": "r²SCAN", "program": "dft", "known_error": "On metals of V to Ni other than oxides and halides in our tests, it told rightly whether a magnet has a net moment or is an antiferromagnet in 82 of 96, made strong magnets' net moments 14% too large on average, and gave moments to 13 of 22 that have no magnetic order. Its competing phases and elements may have used any of our builds. Put on one zero, their energies agreed within 0.13 meV per atom in nine of ten, but about one magnetic run in fifty ended in another state."}, "notes": ["The moments are spins alone, and a site's is that within a sphere whose radius is about 0.4 of its atom's shortest bond.", "The polarisation is averaged over about 0.1 eV.", "Moments that are too large can reverse the polarisation's sign, as they do in iron.", "In our tests r²SCAN made most magnetic metals' net moments too large, a few by over half. A weak moment can be several times too large, and even a large one may not be real.", "Without a U, r²SCAN can turn an insulating sulfide or selenide with moments into a metal, as r²SCAN did GaV₄S₈ in our tests, though most such metals had no gap in HSE06 either."], "caution": "Some of these results are doubtful; see the notes after them.", "structure": {"origin_choice": 2, "cell": {"a": 9.968}, "sites": [["Pd", "8a", 0.125, 0.125, 0.125], ["Cr", "16d", 0.5, 0.5, 0.5], ["S", "32e", 0.261, 0.261, 0.261]], "relaxed_in": "r²SCAN", "starting_structure": "a calculated one from the Alexandria database"}, "values": {"magnetic_order": "ferrimagnetic", "kind_of_order_is_decided_in_this_method": true, "net_moment_μB_per_formula_unit": 4.61, "magnetisation_T": 0.43, "site_moments_μB": {"Pd": -0.46, "Cr": 2.64, "S": -0.16}, "spin_polarisation_at_fermi_level_percent": 37, "list_of_orders": [{"order": "parallel spins on Cr with Pd opposed", "energy_meV_per_magnetic_atom": 0}, {"order": "spins opposed in 1/4 of the Cr–Cr pairs at 3.52 Å and half at 6.10 Å (0.3 μB on only half of the Pd)", "energy_meV_per_magnetic_atom": 63}, {"order": "spins opposed in 1/3 of the Cr–Cr pairs at 3.52 Å and 2/3 at 6.10 Å (0.2 μB on only half of the Pd)", "energy_meV_per_magnetic_atom": 70}, {"order": "spins opposed in 2/3 of the Cr–Cr pairs at 3.52 Å and 2/3 at 6.10 Å (no moment on Pd)", "energy_meV_per_magnetic_atom": 94}]}, "ground_state": {"method": "r²SCAN", "program": "dft", "energy_above_hull_meV_per_atom": 83}, "notes_on_the_results": {"notes": ["By their coarse meshes of k-points, the list's energies can be several meV off.", "This is the lowest state found from 15 collinear starts. The list's distances and energies, per Cr, are from rougher runs with fewer k-points, on the structure relaxed from parallel spins. With the two compared states relaxed and with the full k-points, the best other state whose large spins aren't parallel lies 59 meV per Cr higher. The list leaves out further states, from +98 up."]}}